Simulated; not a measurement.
{"formula": "Rb3Mn2InCl9", "space_group": "P-3m1", "property": "magnetic ground state among collinear orders", "method": {"name": "r²SCAN+U+rVV10 (U = 1.7 eV on Mn)", "program": "dft", "known_error": "On oxides and halides with a U in our tests, it told rightly whether a magnet has a net moment or is an antiferromagnet in 158 of 184, missed measured ordered moments by 0.3 μB on average, and gave an order to 10 of 11 that really have none. Its competing phases and elements may have used any of our builds. Put on one zero, their energies agreed within 0.13 meV per atom in nine of ten, but about one magnetic run in fifty ended in another state."}, "notes": ["The moments are spins alone, and a site's is that within a sphere whose radius is about 0.4 of its atom's shortest bond."], "caution": "Some of these results are doubtful; see the notes after them.", "values": {"magnetic_order": "antiferromagnetic", "kind_of_order_is_decided_in_this_method": true, "net_moment_μB_per_formula_unit": 0.0, "site_moments_μB": {"Mn": [4.4, -4.4], "In": [0.24, -0.24]}, "list_of_orders": [{"order": "the ground state's order (spins opposed in all of the Mn–Mn pairs at 5.04 Å and none at 7.39 Å)", "energy_meV_per_magnetic_atom": -18.5}, {"order": "parallel spins", "energy_meV_per_magnetic_atom": 0}, {"order": "spins opposed in 2/3 of the Mn–Mn pairs at 5.04 Å and 2/3 at 7.39 Å", "energy_meV_per_magnetic_atom": 7.1}, {"order": "spins opposed in 1/3 of the Mn–Mn pairs at 5.04 Å and 2/3 at 7.39 Å", "energy_meV_per_magnetic_atom": 13.2}]}, "structure": {"cell": {"a": 7.25, "c": 8.904}, "sites": [["Rb", "1a", 0, 0, 0], ["Rb", "2d", "1/3", "2/3", 0.3309], ["Mn", "2d", "1/3", "2/3", 0.8419], ["In", "1b", 0, 0, 0.5], ["Cl", "3e", 0.5, 0, 0], ["Cl", "6i", 0.1729, 0.8271, 0.676]], "relaxed_in": "r²SCAN+U+rVV10 (U = 1.7 eV on Mn)", "starting_structure": "a calculated one from the Alexandria database"}, "ground_state": {"method": "r²SCAN+U+rVV10", "program": "dft", "energy_above_hull_meV_per_atom": 53}, "notes_on_the_results": {"notes": ["By their coarse meshes of k-points, the list's energies can be several meV off.", "Spins are opposed in all of the Mn–Mn pairs at 5.04 Å and in none at 7.25 Å. The spins form (001) layers 2.8 to 6.1 Å apart, two up and two down. The pairs that Cl bridges at over 140° are Mn–Cl–Mn at 5.04 Å (180°), all opposed.", "This is the lowest state found from eight collinear starts. The list's distances and energies, per Mn, are from rougher runs with fewer k-points, on the structure relaxed from parallel spins. With the full k-points, and relaxed only where that promised a gain, this state lies 16.8 meV per Mn below parallel spins. Relaxing this order promised next to no gain, so its structure is the one to which the parallel start relaxed. The list leaves out further states, from +30 up.", "The electrons with a U may settle in several states, and this is the lowest that a search found in this cell.", "The ground state's Fermi level lies about 0.6 eV above a gap of about 1.6 eV, with 2 electrons between them for every 30 atoms, and about 1.1 eV below a gap of about 1.4 eV, with 2 holes between them for every 30 atoms.", "The crystal comes out as a metal with its U, which suits insulators: a U favours moments, and an order of charges or orbitals that would open a gap can be missed."]}}